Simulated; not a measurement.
{"formula": "Lu0.75Y0.25NiO3", "space_group": "P2_1/c", "property": "random alloy", "of": {"alloy": "Lu1-xYxNiO3", "x": 0.25}, "method": {"name": "r²SCAN+U (U = 2.4 eV on Ni) on a special quasirandom cell of 80 atoms, at 0 K and without the entropy of mixing; the gap is HSE06's without spin–orbit coupling, from that cell's highest filled level to its lowest empty one", "program": "The DFT code, and icet 4.0 for the arrangement", "known_error": "In our tests on 44 magnetic insulators of 3d metals, HSE06 missed the measured gap, mostly an edge of absorption, by 0.7 eV on average, and was usually too wide."}, "notes": ["The gap is that of one small arrangement, whose outermost levels may lie on a few atoms, so it can differ in a larger cell.", "In our tests two codes' mixing energies differed by up to 1.3 meV per atom, which here would be 0.03 eV in the interaction parameter.", "HSE06 can hold up the moments of an open d shell, and open a false gap in a compound that is really a metal, or make a real gap far too wide.", "r²SCAN+U can choose the wrong magnetic order for an end member, or give one to a crystal that really has none.", "The cell holds only 4 Y atoms, so it is a rough stand-in for a random alloy."], "caution": "Some of these results are doubtful; see the notes after them.", "structure": {"cell": {"a": 5.126, "b": 5.49, "c": 8.963, "beta": 124.72}, "sites": [[{"Lu": 0.75, "Y": 0.25}, "4e", 0.228, 0.0763, 0.7495], ["Ni", "2a", 0, 0, 0], ["Ni", "2d", 0.5, 0, 0.5], ["O", "4e", 0.1453, 0.188, 0.4469], ["O", "4e", 0.2604, 0.7038, 0.4435], ["O", "4e", 0.3665, 0.0356, 0.2566]], "relaxed_in": "r²SCAN+U", "starting_structure": "one between the relaxed LuNiO3 and YNiO3, both begun in the structure of LuNiO3, which is a measured one from the Crystallography Open Database"}, "values": {"band_gap_eV": 1.21, "mixing_energy_meV_per_atom": 1.2, "interaction_parameter_eV_per_shared_site": 0.033, "formation_energy_eV_per_atom": -2.487, "net_spin_moment_μB_per_atom": 0.2, "mean_sizes_of_spin_moments_in_atomic_spheres_μB": {"Ni": 1.06}, "density_g_per_cm3": 8.33, "volume_Å3_per_atom": 10.37, "volume_above_vegards_law_percent": 0.0}, "ground_state": {"method": "r²SCAN+U", "program": "dft", "energy_above_hull_meV_per_atom": 1}, "notes_on_the_results": {"notes": ["Those differ slightly, which adds to the error of any difference between the runs, and can by itself fail a check.", "The cell's spins were started in the ferromagnetic order that was found for LuNiO3, but any on Y as they lie in YNiO3, with its ions' orbitals filled as in the end members. No other start was tried, so a lower state may exist, and a real alloy's spins may be disordered. The mixing energy is taken from each end member's own lowest state, which for YNiO3 is ferromagnetic.", "The structure is the supercell's average, in LuNiO3's symmetry, and the atoms lie up to 0.04 Å from its sites. A learned potential took the relaxation's first steps, and DFT finished it.", "The formation energy is relative to hcp Lu (ferromagnetic in r²SCAN, unlike the real metal; the moments lower that metal by about 25 meV per Lu atom), hcp Y (ferromagnetic in r²SCAN, unlike the real metal; the moments lower that metal by about 40 meV per Y atom), Ni's fitted energy and O₂'s fitted energy."]}, "run_times": {"this_property": ["r²SCAN+U single point, 21 runs (20 atoms): from 13 s (24 k-points, spin-polarised, light settings) to 46 s (48 k-points, spin-polarised) on 4 vCPUs (AMD EPYC), summing to 10 min.", "r²SCAN+U single point, 22 runs (spin-polarised): from 13 s (20 atoms, 96 k-points, light settings) to 87 s (40 atoms, 96 k-points) on 16 vCPUs (AMD EPYC), summing to 14 min.", "r²SCAN+U search for the lowest filling of the orbitals, 7 runs (20 atoms, 12 k-points, spin-polarised, light settings): 17 to 56 s each on 4 vCPUs (AMD EPYC), summing to 4.2 min.", "r²SCAN+U relaxation, 8 runs (spin-polarised): from 15 s (20 atoms, 54 k-points, 6 steps) to 3.6 min (40 atoms, 48 k-points, 12 steps) on 16 vCPUs (AMD EPYC), summing to 9.7 min.", "r²SCAN+U single point, 11 runs (spin-polarised, light settings): from 25 s (20 atoms, 96 k-points) to 2.2 min (40 atoms, 48 k-points) on 16 vCPUs, summing to 12 min.", "r²SCAN+U single point with band energies, 3 runs (20 atoms, 192 k-points, spin-polarised): from 26 s (bands at 15 k-points) to 43 s (bands at 201 k-points) on 16 vCPUs (AMD EPYC), summing to 1.8 min.", "The learned potential PET-OMat, first guess at the structure, which DFT may not use (20 atoms): 22 s on 4 vCPUs (Intel Xeon).", "r²SCAN+U single point, 20 runs (20 atoms): from 12 s (24 k-points, spin-polarised, light settings) to 39 s (54 k-points, spin-polarised) on 4 vCPUs (AMD EPYC), summing to 7.6 min.", "r²SCAN+U single point, 23 runs (spin-polarised): from 11 s (20 atoms, 96 k-points, light settings) to 5.3 min (80 atoms, 48 k-points) on 16 vCPUs (AMD EPYC), summing to 18 min.", "r²SCAN+U relaxation, 9 runs (spin-polarised): from 20 s (20 atoms, 54 k-points, 6 steps) to 5.2 min (80 atoms, 3×3×3 k-mesh, 6 steps) on 16 vCPUs (AMD EPYC), summing to 11 min.", "r²SCAN+U single point with band energies, 7 runs (spin-polarised): from 21 s (20 atoms, 192 k-points, bands at 45 k-points) to 10 min (80 atoms, 48 k-points, bands at 63 k-points) on 16 vCPUs (AMD EPYC), summing to 36 min.", "The learned potential PET-OMat, relaxations of the shaken end members, with the choice of their supercell (80 atoms): 33 s on 4 vCPUs (Intel Xeon).", "icet and the learned potential PET-OMat, search for a special quasirandom structure, and its relaxation to start DFT from (80 atoms): 35 s on 4 vCPUs (Intel Xeon).", "r²SCAN+U relaxation, unconverged, 2 runs (80 atoms, 3×3×3 k-mesh, spin-polarised, 6 steps): 7.4 to 8.7 min each on 16 vCPUs (AMD EPYC).", "HSE06 single point with band energies (80 atoms, 8 k-points, bands at 3 k-points, spin-polarised): 6.9 min on 32 vCPUs (AMD EPYC).", "Together these used 37 vCPU-hours.", "Its runs, timed or not, include those on its pure end members."]}}